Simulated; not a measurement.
{"formula": "Y2CoC4", "space_group": "Ibam", "property": "electric field gradients and quadrupole couplings", "method": {"name": "r²SCAN", "program": "dft", "known_error": "In our tests on 74 crystals, none a known magnet or with a U, 83 quadrupole couplings lay typically 10% from the measured ones, but small ones can be far off, and in four salts with nearly degenerate d orbitals Fe's Mössbauer splittings were mostly 1.6 to 3 times too large."}, "notes": ["The gradients are for atoms at rest. Vzz is the tensor's principal value of largest size. A coupling is the size of eQVzz/h, for the isotope's tabulated quadrupole moment Q (Stone, IAEA, INDC(NDS)-0833, 2021). A site's number counts its element's sites in the structure's order.", "The gradients are those of the magnetic state, whose order, uneven filling of the orbitals or slight distortion can give a site a gradient or an asymmetry that the structure's symmetry forbids. Where it makes a site's atoms differ, the largest is given. An NQR line leaves out the hyperfine field of that order, which would split it.", "The remaining notes are on the crystal's structure and ground state.", "r²SCAN puts the magnetic metals Cr, Fe and Co too low in energy beside many of their compounds, so one that has been made can seem unstable, most of all where that element is among its competing phases.", "r²SCAN can give a metal moments that are too large, or that the real one lacks, and can choose the wrong order."], "caution": "Some of these results are doubtful; see the notes after them.", "values": {"sites": {"Y": {"Vzz_1e21_V_per_m2": 3.29, "asymmetry": 0.27}, "Co": {"Vzz_1e21_V_per_m2": -4.74, "asymmetry": 0.02, "Vzz_axis": "along a", "isotope": "59Co", "quadrupole_coupling_size_MHz": 48.1, "highest_NQR_line_MHz": 10.3}, "C1": {"Vzz_1e21_V_per_m2": -2.67, "asymmetry": 0.39}, "C2": {"Vzz_1e21_V_per_m2": -3.84, "asymmetry": 0.23}}}, "structure": {"cell": {"a": 7.432, "b": 9.656, "c": 5.033}, "sites": [["Y", "8j", 0.1606, 0.3556, 0], ["Co", "4a", 0, 0, 0.25], ["C", "8j", 0.161, 0.6269, 0], ["C", "8j", 0.1678, 0.0795, 0]], "relaxed_in": "r²SCAN", "starting_structure": "a calculated one, made by putting other elements into a structure from the Materials Project or the Crystallography Open Database and relaxing it with the learned potential PET-OMat"}, "ground_state": {"method": "r²SCAN", "program": "dft", "energy_above_hull_meV_per_atom": 30, "magnetic_order": "ferromagnetic"}, "notes_on_the_results": {"notes": ["By Löwdin's projections, Co's d orbitals hold 7.75 electrons, and dxy + dx²−y² − (dxz + dyz)/2 − dz² is +0.02, with z along the axis of Vzz. These counts move charge from anions to cations, so they compare only between sites with like neighbours, and to about 0.03 electron. A positive imbalance makes Vzz more positive, but uneven p orbitals, which aren't counted, often outweigh it.", "At Y, C1 and C2, a coarser mesh of k-points may change the gradient by up to a quarter, or by 0.04 × 10²¹ V/m² where it is small."]}, "run_times": {"this_property": ["r²SCAN single point with electric field gradients, 2 runs (14 atoms, spin-polarised): 28 s (576 k-points) and 29 s (1,215 k-points) on 16 vCPUs (AMD EPYC).", "r²SCAN single point (14 atoms, 640 k-points, spin-polarised): 47 s on 16 vCPUs (AMD EPYC).", "Together these used 28 vCPU-minutes."]}}